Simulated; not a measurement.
{"formula": "CuInF5", "space_group": "C2/c", "property": "orbital make-up of the electronic states", "method": {"name": "r²SCAN+U (U = 3 eV on Cu), with Löwdin's projections of the states", "program": "our DFT code", "known_error": "In our tests on eleven compounds of Cr to Ni, VASP's U, which acts on other orbitals than our DFT code's, gave the d states 1 to 9 points more of the valence edge, in one made the lowest empty state another band's, and moved the d states' centre up by up to 0.4 eV and the anion's p down by up to 0.6 in the five where those were compared, while another choice of orbitals often changes a share by 10 to 60% of itself."}, "notes": ["Our DFT code projects the states on free atoms' orbitals, made orthogonal by Löwdin's method, and our own script averages over energy, so counts and shares are approximate.", "A shell's centre is the mean energy of the middle 80% of its filled states, over all its element's atoms, and its marks are the means around their 10% and 90% points. Its count includes its share of the bonds, so a formally empty shell has one too.", "What a shell has below the lowest energy that is counted, as in the 2s bands of N, O and F, is left out, so its count can be short.", "Energies are from the valence-band top, and states are counted down to −12 eV, or −17 for In 5s. A shell may have gaps between its marks, so its centre is a mean and needn't be a level. Weight in a distant band can pull a mark far out, and the centre too.", "The U lowers the filled states of the shell that it acts on and raises the empty ones, so these figures depend on its size.", "The shares of the highest filled and the lowest empty state are means over any states that are degenerate with them. Those within 0.3 eV can differ, since a flatter band nearby can outweigh that state.", "The rest of the states lies in shells that aren't named, such as most elements' outer s, or in no orbital, as between the atoms. Most metals' empty p shells aren't projected on, so their neighbours' counts and shares take in part of that weight.", "These states are calculated without spin–orbit coupling, which would split In 5p.", "The remaining notes are on the crystal's structure and ground state.", "In our tests on five chlorides and bromides, the gap in r²SCAN with a U was up to 1.5 eV too narrow. We have tested no fluoride, whose gap may be several eV too narrow.", "r²SCAN+U can choose the wrong magnetic order, or give one to a crystal that really has none."], "caution": "The crystal's structure or ground state is in some doubt; see the notes after the results.", "structure": {"cell": {"a": 8.38, "b": 6.92, "c": 6.944, "beta": 111.92}, "sites": [["Cu", "4a", 0, 0, 0], ["In", "4e", 0, 0.4434, 0.25], ["F", "4e", 0, 0.1229, 0.25], ["F", "8f", 0.0203, 0.3274, 0.9631], ["F", "8f", 0.2364, 0.0544, 0.6344]], "relaxed_in": "r²SCAN+U (U = 3 eV on Cu)", "starting_structure": "a calculated one from the Alexandria database"}, "values": {"filled_shells": {"Cu 3d": {"electrons_per_atom": 9.1, "centre_eV": -2.65, "lower_mark_eV": -5.1, "upper_mark_eV": -0.7}, "In 5s": {"electrons_per_atom": 0.4, "centre_eV": -5.4, "lower_mark_eV": -6.3, "upper_mark_eV": -3.2}, "In 5p": {"electrons_per_atom": 0.5, "centre_eV": -3.54, "lower_mark_eV": -5.0, "upper_mark_eV": -1.9}, "F 2p": {"electrons_per_atom": 5.6, "centre_eV": -2.64, "lower_mark_eV": -5.0, "upper_mark_eV": -1.2}}, "shares_within_0.3_eV_of_the_valence_band_top_percent": {"Cu 3d": 54, "F 2p": 43, "the rest": 2}, "shares_within_0.3_eV_of_the_conduction_band_bottom_percent": {"Cu 3d": 79, "F 2p": 16, "In 5s": 2, "the rest": 4}, "shares_of_the_highest_filled_state_percent": {"Cu 3d": 51, "F 2p": 47, "the rest": 2}, "shares_of_the_lowest_empty_state_percent": {"Cu 3d": 78, "F 2p": 13, "In 5s": 3, "In 5p": 1, "the rest": 5}}, "ground_state": {"method": "r²SCAN+U", "program": "our DFT code", "energy_above_hull_meV_per_atom": 30, "magnetic_order": "antiferromagnetic"}, "notes_on_the_results": {"notes": ["The remaining notes are on the crystal's structure and ground state.", "The electrons with a U may settle in several states, and this is the lowest that a search found in this cell."]}, "run_times": {"this_property": ["Our DFT code, r²SCAN+U single point with density of states (14 atoms, 100 k-points, 1,089-point k-mesh for the density of states, spin-polarised): 97 s on 16 vCPUs (AMD EPYC)."]}}